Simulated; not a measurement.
{"formula": "Ba4Hf3S10", "space_group": "I4/mmm", "property": "Seebeck coefficient against doping and temperature", "of": {"carriers": "electrons"}, "method": {"name": "Boltzmann equation at a constant relaxation time, on HSE06's bands with spin–orbit coupling, as our own script fitted them to its levels and r²SCAN's", "program": "The DFT code and BoltzTraP2 26.3.1", "known_error": "In our tests on 16 doped crystals with gaps under 1 eV in r²SCAN, it missed 66 measured coefficients by 20 μV/K in the median, and nine in ten by under 70. Our checks add no k-points between the lines that a note describes, so a value can occasionally be off by several times what they show, above all where many bands cross near an edge, as in a supercell."}, "notes": ["Each mass is that of one parabolic band with as many electrons and the same conductivity or Seebeck coefficient.", "While one sign of carrier conducts, the coefficient depends on how the relaxation time changes with energy, and not on its length. The second set of values has scattering in proportion to the density of states, which in doped crystals missed measurements by more, nearly always falling short, and sometimes had the wrong sign.", "The highest power factor is sought among the dopings of 10¹⁷ to 10²¹ per cm³ that give the coefficient the carriers' own sign, and leave the Fermi level within 0.5 eV of the gap.", "Doping only moves the Fermi level in the static crystal's bands, which is crude at 10²¹ per cm³. Phonon drag and polarons are left out, and whether the crystal can be so doped or so heated isn't calculated."], "caution": "Some of these results are doubtful; see the notes after them.", "structure": {"cell": {"a": 4.962, "c": 35.46}, "sites": [["Ba", "4e", 0, 0, 0.2999], ["Ba", "4e", 0, 0, 0.4322], ["Hf", "2a", 0, 0, 0], ["Hf", "4e", 0, 0, 0.1425], ["S", "4c", 0, 0.5, 0], ["S", "4e", 0, 0, 0.0703], ["S", "4e", 0, 0, 0.2125], ["S", "8g", 0, 0.5, 0.1389]], "relaxed_in": "r²SCAN+rVV10", "starting_structure": "a calculated one from the Materials Project"}, "values": {"net_doping_per_cm3": [1e+18, 1e+19, 1e+20, 1e+21], "seebeck_coefficient_microvolt_per_K": {"300 K": [-425, -231, -63, null], "600 K": [-498, -301, -117, null], "900 K": [-543, -345, -157, null]}, "seebeck_coefficient_with_scattering_by_density_of_states_microvolt_per_K": {"300 K": [-392, -203, -53, null], "600 K": [-473, -276, -92, null], "900 K": [-512, -315, -123, null]}, "seebeck_coefficient_by_axis_microvolt_per_K": {"a": {"300 K": [-426, -231, -63, null], "600 K": [-498, -301, -117, null], "900 K": [-543, -345, -156, null]}, "c": {"300 K": [null, null, null, null], "600 K": [null, null, null, null], "900 K": [null, null, null, null]}}, "conductivity_over_relaxation_time_1e18_per_ohm_m_s": {"300 K": [0.1, 0.99, 9.2, null], "600 K": [0.095, 0.94, 8.9, null], "900 K": [0.09, 0.9, 8.6, null]}, "conductivity_over_relaxation_time_by_axis_1e18_per_ohm_m_s": {"a": {"300 K": [0.15, 1.5, 14, null], "600 K": [0.14, 1.4, 13, null], "900 K": [0.14, 1.3, 13, null]}, "c": {"300 K": [null, null, null, null], "600 K": [null, null, null, null], "900 K": [null, null, null, null]}}, "undoped_seebeck_coefficient_microvolt_per_K": {"900 K": -605}, "undoped_seebeck_coefficient_with_scattering_by_density_of_states_microvolt_per_K": {"900 K": -820}, "undoped_seebeck_coefficient_by_axis_microvolt_per_K": {"a": {"900 K": -621}, "c": {"900 K": 873}}, "undoped_conductivity_over_relaxation_time_1e18_per_ohm_m_s": {"900 K": 0.0021}, "undoped_conductivity_over_relaxation_time_by_axis_1e18_per_ohm_m_s": {"a": {"900 K": 0.0031}, "c": {"900 K": 6.8e-05}}, "undoped_carriers_of_each_sign_per_cm3": {"900 K": 2e+16}, "fermi_level_above_the_conduction_band_bottom_eV": {"300 K": [-0.06, 0.0, 0.13, null], "600 K": [-0.18, -0.06, 0.12, null], "900 K": [-0.31, -0.13, 0.09, null]}, "conductivity_mass_in_electron_masses": {"300 K": [0.28, 0.28, 0.31, null], "600 K": [0.3, 0.3, 0.32, null], "900 K": [0.31, 0.31, 0.33, null]}, "seebeck_mass_in_electron_masses": {"300 K": [0.59, 0.58, 0.46, null], "600 K": [0.52, 0.51, 0.47, null], "900 K": [0.49, 0.49, 0.47, null]}, "highest_power_factor_over_relaxation_time_1e10_W_per_m_K2_s": {"300 K": 6.1, "600 K": 13, "900 K": 21}, "doping_at_that_power_factor_per_cm3": {"300 K": 3e+19, "600 K": 5e+19, "900 K": 1e+20}, "seebeck_coefficient_at_that_power_factor_microvolt_per_K": {"300 K": -157, "600 K": -162, "900 K": -154}, "gap_of_these_bands_eV": 1.43}, "ground_state": {"method": "r²SCAN+rVV10", "program": "dft", "energy_above_hull_meV_per_atom": 10, "magnetic_order": "none"}, "notes_on_the_results": {"notes": ["The bands are r²SCAN's, corrected by a fit to HSE06's own levels at 36 k-points. Near the edges the fit misses a point that is left out of it by about 6 meV, on average.", "The bands have a gap of 1.43 eV, against a gap of 0.96 eV in r²SCAN with spin–orbit coupling.", "The sums count the calculated bands' states within 1.2 eV of the band edges, with BoltzTraP2's limit on the Fermi function's argument (fd._FD_XMAX) set to 60. For the second set, our script finds the mean squared velocity at each energy in bins of 0.005 meV, on up to eight randomly shifted k-meshes.", "BoltzTraP2 interpolated the bands from 428 k-points that symmetry leaves distinct, and misses further points near the edges by about 1 meV. The crystal's lattice planes lie up to 17.7 Å apart, so each k-point near a band edge was put on a line of 16 across the zone, at right angles to those planes. As a check, the sums were repeated with lines of half as many, and with a Fourier series that is smoother from one line to the next, each time with other random shifts. That changes the given tables of Seebeck coefficients and conductivities by 1% or less, with a coefficient's size taken as at least 86 μV/K and at most 500. The values along an axis are null wherever it conducts under 2% as well as the best, since the fit's errors of a few meV can exceed the bands' own dispersion along it.", "The undoped values hang on the gap, and the coefficient above all on the assumption that electrons and holes have the same relaxation time. At 900 K they hold only for a perfect crystal, since a real one's defects can outnumber so few carriers. At 300 and 600 K so few carriers cross the gap that they aren't given.", "A Seebeck coefficient is also null where the Fermi level would lie over 0.5 eV beyond the gap, which wasn't calculated.", "The values without an axis are for grains of all orientations side by side. It can conduct under 5% as well along c as it does at best, so the coefficient there is of little use, and a few carriers of the other sign can set it.", "The remaining notes are on the crystal's structure and ground state.", "At its size, the gap in r²SCAN+rVV10 is typically 20 to 40% too narrow, by our tests, and can be under half the real one."]}, "run_times": {"this_property": ["r²SCAN single point, 2 runs (17 atoms): 6 s (25 k-points) and 17 s (128 k-points) on 4 vCPUs (Intel Xeon 6975P-C).", "r²SCAN single point with band energies (17 atoms, 49 k-points, bands at 44 k-points): 47 s on 4 vCPUs (Intel Xeon Platinum 8488C).", "r²SCAN single point with band energies (17 atoms, 49 k-points, bands at 7 k-points): 5 s on 16 vCPUs (AMD EPYC).", "r²SCAN+SOC single point with band energies, 10 runs (17 atoms, 49 k-points): from 17 s (bands at 7 k-points) to 4.2 min (bands at 77 k-points) on 16 vCPUs, summing to 18 min.", "Gaussian-process model of a hybrid's correction to the bands, 3 runs: 1 s each on 4 vCPUs (AMD EPYC), summing to 3 s.", "HSE06+SOC single point with band energies, 5 runs (17 atoms, 25 k-points, bands at 6 k-points, light settings): 3.9 to 4.4 min each on 16 vCPUs (AMD EPYC), summing to 21 min.", "BoltzTraP2, band interpolation and Boltzmann transport, 3 runs (17 atoms, 14 bands): from 8 s (233 irreducible k-points) to 21 s (428 irreducible k-points) on 4 vCPUs (AMD EPYC), summing to 47 s.", "Together these used 10 vCPU-hours."]}}